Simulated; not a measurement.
{"material": "amorphous Mg₂Y₂O₅ on GaN", "family": "amorphous insulators on GaN and silicon carbide", "design": {"channel": "GaN", "host": "Y", "guest": "Mg", "share": 0.5, "nitrogen": 0}, "what": "one cell of amorphous Mg₂Y₂O₅", "formula": "Mg24Y24O60", "method": "Quenched from the melt with the learned potential PET-MAD, which also gave the vibrations, and relaxed with its cell in r²SCAN (our DFT code). The gap with vibrations is from one snapshot, so its difference from the gap at rest is noisy. A gap is at Γ. It passes over one filled level for every 20 anions, and up to as many empty ones that are spread over fewer than ten atoms. The optical permittivity is from r²SCAN in VASP.", "check_against_measurements": {"summary": "Barriers for holes were compared with 18 photoemission values from three groups, mostly of simple oxides on GaN. A change of insulator within one group's values was 0.63 eV off, against 1.03 eV for predicting no change, but among the metal oxides alone it was hardly better than predicting no change. Barriers for electrons failed the same check (1.6 eV off, no better than no change), and oxynitrides, the interface's own dipole and the other properties are unchecked.", "properties": {"barrier for holes": {"bar": "missed, with an error in a change of 0.63 eV, where 0.5 was allowed and predicting no change gives 1.03", "least_change_taken_as_resolved": "0.65 eV"}}, "failed": {"barrier for electrons": "an error in a change of 1.63 eV, against a bar of 0.50 and 1.60 for predicting no change"}}, "known_limit": "Against 12 measured cases on GaN and SiC, ten of this method's conduction edges were within about 0.8 eV, as often high as low. MgO's was about 3 eV too low, and that of an oxide of Al and Ti 1.5 eV too high. So a change in the barrier for electrons between insulators was no better than predicting none.", "caveats": ["By our own rule, a cell is partly crystallised if its cations' strongest Bragg peak is over half a perfect crystal's. Glassy ones have 0.15 to 0.4 of it, and some lie between.", "The hybrid's gaps of these glasses can miss those of real films by about 2 eV either way. Silica's is 9.9 eV against a measured 8.9 (Afanas'ev and Stesmans, 2000), and MgO's barriers on GaN are 2.3 eV for holes and 0.1 for electrons, against a measured 1.2 and 2.8 (Supardan and colleagues, 2019)."], "quench_ps": 13.8, "partly_crystallised": false, "density_g_cm3": 4.121, "optical_permittivity_zz": 3.392, "gap_ev": {"r2scan": 3.631, "hse06": 4.584, "dielectric_dependent_pbe0": 5.715, "dielectric_dependent_pbe0_with_vibrations": 5.48}, "cations": {"Mg": {"anions_around": 4.583, "median_bond_angstrom": 2.028}, "Y": {"anions_around": 6.042, "median_bond_angstrom": 2.267}}, "largest_force_left_ev_angstrom": 0.029, "structure_from_learned_potential": {"lattice_angstrom": [[11.411, 0.0, 0.0], [0.0, 11.411, 0.0], [0.0, 0.0, 11.411]], "sites_fractional": [["Y", 0.245, 0.7898, 0.4458], ["Mg", 0.5764, 0.0781, 0.6087], ["Y", 0.1818, 0.6313, 0.7082], ["O", 0.3528, 0.0394, 0.2056], ["Mg", 0.7883, 0.3312, 0.0611], ["O", 0.283, 0.0102, 0.961], ["Mg", 0.6158, 0.604, 0.7469], ["Y", 0.1615, 0.8754, 0.8851], ["O", 0.7831, 0.3657, 0.2291], ["O", 0.1309, 0.384, 0.3261], ["O", 0.306, 0.7665, 0.7983], ["Y", 0.9176, 0.1598, 0.8715], ["O", 0.5799, 0.6729, 0.5915], ["O", 0.4318, 0.8383, 0.4719], ["O", 0.0645, 0.7089, 0.4722], ["O", 0.7775, 0.0517, 0.9605], ["Y", 0.9, 0.7477, 0.8097], ["Y", 0.4629, 0.7119, 0.2126], ["Mg", 0.711, 0.7998, 0.6319], ["Y", 0.9681, 0.452, 0.1911], ["Mg", 0.2074, 0.3975, 0.4942], ["Mg", 0.7076, 0.3468, 0.6119], ["O", 0.582, 0.1433, 0.2812], ["O", 0.7648, 0.297, 0.8857], ["Y", 0.8982, 0.9262, 0.0556], ["O", 0.3508, 0.9979, 0.6829], ["O", 0.2771, 0.2768, 0.0618], ["Mg", 0.5815, 0.7601, 0.4376], ["Mg", 0.0778, 0.2223, 0.3842], ["O", 0.9578, 0.1405, 0.6895], ["O", 0.8507, 0.4996, 0.0332], ["O", 0.9071, 0.912, 0.4473], ["O", 0.7707, 0.5937, 0.8221], ["O", 0.7704, 0.8137, 0.9654], ["O", 0.2421, 0.9818, 0.4346], ["Y", 0.7481, 0.2271, 0.3519], ["O", 0.4326, 0.3557, 0.2461], ["Mg", 0.6466, 0.1571, 0.9322], ["O", 0.4433, 0.1409, 0.506], ["Mg", 0.6887, 0.9285, 0.8508], ["Y", 0.9397, 0.732, 0.3272], ["O", 0.5539, 0.5477, 0.9229], ["O", 0.2823, 0.7959, 0.2594], ["Y", 0.698, 0.5371, 0.327], ["O", 0.653, 0.9317, 0.52], ["Y", 0.4507, 0.9978, 0.3716], ["Mg", 0.2749, 0.0985, 0.5591], ["O", 0.5337, 0.0577, 0.0304], ["O", 0.9159, 0.1604, 0.4097], ["O", 0.579, 0.4227, 0.7081], ["O", 0.4748, 0.7909, 0.0417], ["Mg", 0.5197, 0.4609, 0.0969], ["Y", 0.8995, 0.4497, 0.8422], ["O", 0.6217, 0.5817, 0.1608], ["O", 0.0982, 0.1133, 0.2544], ["O", 0.1629, 0.2342, 0.534], ["O", 0.0274, 0.6406, 0.1793], ["O", 0.1068, 0.4718, 0.6073], ["O", 0.6566, 0.3833, 0.4437], ["O", 0.9548, 0.2605, 0.0665], ["Y", 0.7085, 0.6402, 0.0027], ["Mg", 0.6409, 0.0041, 0.1632], ["Y", 0.4339, 0.818, 0.6687], ["O", 0.8955, 0.5382, 0.3584], ["Mg", 0.0666, 0.6256, 0.0016], ["Mg", 0.6154, 0.3935, 0.8727], ["Mg", 0.0365, 0.2908, 0.6529], ["O", 0.003, 0.7923, 0.9677], ["O", 0.0469, 0.3122, 0.8286], ["O", 0.5871, 0.0801, 0.7846], ["O", 0.126, 0.4648, 0.0533], ["O", 0.378, 0.5597, 0.1137], ["O", 0.3157, 0.6688, 0.5764], ["Mg", 0.9576, 0.0174, 0.3132], ["Y", 0.4837, 0.3079, 0.4232], ["Mg", 0.9779, 0.8183, 0.5763], ["Y", 0.3976, 0.0953, 0.8331], ["O", 0.7454, 0.7291, 0.363], ["O", 0.2132, 0.7279, 0.0091], ["O", 0.578, 0.309, 0.0234], ["Y", 0.2596, 0.4307, 0.1861], ["O", 0.0321, 0.5858, 0.835], ["O", 0.595, 0.798, 0.7757], ["O", 0.5745, 0.8809, 0.2736], ["O", 0.0338, 0.0337, 0.9619], ["O", 0.7019, 0.1821, 0.5527], ["Mg", 0.4045, 0.4005, 0.707], ["Mg", 0.4025, 0.9428, 0.0639], ["Mg", 0.1474, 0.7631, 0.1598], ["Y", 0.381, 0.6585, 0.9393], ["O", 0.0728, 0.8073, 0.7186], ["O", 0.5141, 0.6118, 0.3693], ["O", 0.8177, 0.9114, 0.7204], ["O", 0.8598, 0.6985, 0.6158], ["O", 0.8031, 0.9908, 0.2276], ["O", 0.3762, 0.4205, 0.5327], ["Mg", 0.7373, 0.9017, 0.3644], ["Mg", 0.45, 0.5791, 0.521], ["O", 0.043, 0.8855, 0.2251], ["O", 0.3074, 0.5143, 0.8071], ["Mg", 0.2026, 0.9782, 0.2688], ["Y", 0.8437, 0.053, 0.578], ["Y", 0.9419, 0.5428, 0.5432], ["Y", 0.21, 0.3759, 0.8957], ["Y", 0.1172, 0.161, 0.0774], ["Y", 0.4479, 0.1977, 0.1351], ["O", 0.3417, 0.2688, 0.7944], ["O", 0.8704, 0.3972, 0.647]]}, "structure_after_r2scan": {"lattice_angstrom": [[11.325, 0.207, 0.114], [0.207, 11.373, -0.133], [0.114, -0.133, 11.51]], "sites_fractional": [["Y", 0.2441, 0.7913, 0.4525], ["Mg", 0.5612, 0.0767, 0.6085], ["Y", 0.183, 0.6296, 0.7079], ["O", 0.3475, 0.0362, 0.2022], ["Mg", 0.8024, 0.3371, 0.0568], ["O", 0.2842, 0.0096, 0.9613], ["Mg", 0.6184, 0.6, 0.7455], ["Y", 0.1603, 0.8734, 0.8885], ["O", 0.7886, 0.3599, 0.2239], ["O", 0.1357, 0.3802, 0.3264], ["O", 0.3101, 0.7662, 0.801], ["Y", 0.9246, 0.1611, 0.8747], ["O", 0.5812, 0.6702, 0.5934], ["O", 0.4304, 0.8385, 0.4715], ["O", 0.0654, 0.7099, 0.4734], ["O", 0.783, 0.0606, 0.9658], ["Y", 0.8986, 0.7503, 0.814], ["Y", 0.4647, 0.7093, 0.2156], ["Mg", 0.7108, 0.801, 0.6358], ["Y", 0.9723, 0.4532, 0.1857], ["Mg", 0.2105, 0.3929, 0.4947], ["Mg", 0.7073, 0.3467, 0.6018], ["O", 0.5752, 0.1452, 0.2789], ["O", 0.767, 0.303, 0.8899], ["Y", 0.898, 0.9318, 0.0602], ["O", 0.3698, 0.0061, 0.6794], ["O", 0.2768, 0.275, 0.0599], ["Mg", 0.5839, 0.7578, 0.4419], ["Mg", 0.0782, 0.2216, 0.3843], ["O", 0.95, 0.1395, 0.6901], ["O", 0.8544, 0.5051, 0.0327], ["O", 0.9016, 0.9127, 0.4512], ["O", 0.77, 0.6028, 0.8248], ["O", 0.766, 0.8244, 0.9714], ["O", 0.2364, 0.9841, 0.4377], ["Y", 0.7534, 0.2192, 0.3412], ["O", 0.4333, 0.3577, 0.2435], ["Mg", 0.6482, 0.1615, 0.9352], ["O", 0.4349, 0.1422, 0.4986], ["Mg", 0.6879, 0.9352, 0.8524], ["Y", 0.9416, 0.7309, 0.3315], ["O", 0.5535, 0.5491, 0.9162], ["O", 0.2822, 0.7947, 0.2657], ["Y", 0.7026, 0.5339, 0.3217], ["O", 0.6474, 0.9274, 0.5243], ["Y", 0.4431, 0.9952, 0.3693], ["Mg", 0.2746, 0.1018, 0.5617], ["O", 0.5366, 0.0519, 0.0282], ["O", 0.9162, 0.1628, 0.4182], ["O", 0.58, 0.4211, 0.7059], ["O", 0.484, 0.78, 0.0423], ["Mg", 0.5185, 0.4548, 0.1043], ["Y", 0.8973, 0.4543, 0.8385], ["O", 0.6229, 0.5759, 0.1575], ["O", 0.0936, 0.1104, 0.2536], ["O", 0.1588, 0.2343, 0.534], ["O", 0.0331, 0.6393, 0.1828], ["O", 0.1092, 0.4768, 0.6059], ["O", 0.6606, 0.3838, 0.4356], ["O", 0.9697, 0.2625, 0.0587], ["Y", 0.6916, 0.654, 0.0001], ["Mg", 0.6391, 0.0049, 0.1656], ["Y", 0.4363, 0.8169, 0.6694], ["O", 0.8989, 0.5366, 0.3558], ["Mg", 0.0632, 0.6284, 0.0032], ["Mg", 0.6092, 0.3899, 0.8702], ["Mg", 0.0284, 0.286, 0.6491], ["O", 0.9995, 0.794, 0.9688], ["O", 0.0455, 0.3126, 0.8204], ["O", 0.5929, 0.0878, 0.7858], ["O", 0.1291, 0.4685, 0.051], ["O", 0.3766, 0.561, 0.1166], ["O", 0.3186, 0.6698, 0.5778], ["Mg", 0.9577, 0.0164, 0.3214], ["Y", 0.4913, 0.3006, 0.4166], ["Mg", 0.9727, 0.8196, 0.5828], ["Y", 0.4023, 0.0969, 0.8379], ["O", 0.7459, 0.7303, 0.3595], ["O", 0.2119, 0.7317, 0.0122], ["O", 0.5614, 0.3049, 0.0145], ["Y", 0.2582, 0.4328, 0.1848], ["O", 0.0331, 0.5856, 0.8369], ["O", 0.596, 0.8056, 0.7765], ["O", 0.5751, 0.8823, 0.2702], ["O", 0.0369, 0.0297, 0.9635], ["O", 0.6859, 0.1812, 0.5429], ["Mg", 0.4045, 0.3968, 0.7037], ["Mg", 0.4072, 0.9374, 0.0599], ["Mg", 0.1514, 0.7585, 0.1661], ["Y", 0.3782, 0.653, 0.9407], ["O", 0.0734, 0.8062, 0.7208], ["O", 0.5181, 0.6115, 0.3699], ["O", 0.8196, 0.9122, 0.7194], ["O", 0.8602, 0.6963, 0.6184], ["O", 0.7989, 0.0062, 0.2383], ["O", 0.3798, 0.4169, 0.531], ["Mg", 0.7328, 0.9042, 0.3672], ["Mg", 0.4547, 0.5738, 0.5204], ["O", 0.0401, 0.883, 0.2293], ["O", 0.3059, 0.5117, 0.8085], ["Mg", 0.2, 0.9732, 0.2724], ["Y", 0.8332, 0.0564, 0.5813], ["Y", 0.9434, 0.5407, 0.5397], ["Y", 0.2044, 0.3756, 0.8934], ["Y", 0.1302, 0.1494, 0.078], ["Y", 0.4441, 0.1953, 0.1344], ["O", 0.3419, 0.2664, 0.7903], ["O", 0.869, 0.3975, 0.6413]]}, "run_times": ["r²SCAN and HSE06 on the channel's crystal in our DFT code (4 atoms): 11 s on 16 vCPUs (Intel Xeon).", "melt, quench and vibrations of the glass with PET-MAD, 6 runs (108 atoms): 1,428 to 1,977 s each on 4 vCPUs (AMD EPYC).", "r²SCAN relaxation of the glass in our DFT code, 6 runs (108 atoms): 84 to 479 s each on 16 vCPUs (AMD EPYC, Intel Xeon).", "levels of the glass in our DFT code, once with HSE06 and twice with dielectric-dependent PBE0, 6 runs (108 atoms): 195 to 563 s each on 16 vCPUs (AMD EPYC, Intel Xeon).", "melt and quench of the insulator on the channel with PET-MAD, 10 runs (294 atoms): 842 to 1,812 s each on 16 vCPUs (AMD EPYC, Intel Xeon).", "r²SCAN relaxation of the stack in our DFT code, 10 runs (384 atoms): 378 to 953 s each on 16 vCPUs (AMD EPYC, Intel Xeon)."]}